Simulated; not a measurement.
{"material": "amorphous SiO₂/largely crystalline HfO₂ with an oxide layer of Al", "family": "dipole layers between amorphous silica and largely crystalline hafnia", "design": {"dopant": "Al", "codopant": null, "share": 50}, "added_cations_1e14_per_cm2": {"Al": 7.26}, "method": "Learned potentials made this structure. NEP89 quenched the two films, and PET-MAD relaxed them, and then, with every mass set to 25 u, melted the middle of the stack at 5000 K, held it at 3200 K for 4.5 ps, cooled it to 1400 K in 9 ps and then to 100 K, and relaxed it. r²SCAN at 500 eV (PAW, Γ point, dipole correction) then relaxed it for up to 12 steps, towards 0.12 eV/Å. Atoms tagged 0 stayed where the potentials put them, and those tagged 2 moved as one body. The undoped stacks' and crystalline oxides' values were calculated beforehand in the DFT code, with the same PAW files. A threshold shift is the vacuum step of a blank, which is the same stack with a layer of HfO₂, less this stack's.", "check_against_measurements": "This method missed its check: for six elements, differences between mean shifts were 0.32 V off, where 0.25 was allowed and predicting no change gives 0.44. That supports a large change's direction, and not its size. The other quantities are unchecked. Measured with Al alone, in other stacks: +40 mV for each 10¹⁴/cm² (Suarez-Segovia et al., IEEE Electron Device Letters), and +0.12 V for 0.56 nm of its oxide (Zheng et al., IEEE Transactions on Electron Devices, 2022).", "limits": "There is no silicon channel, gate metal or fixed charge, and the layer was put at the interface by hand. The potentials have no explicit long-range electrostatics. PET-MAD's energies favour large dipoles more than r²SCAN's do, so it probably exaggerates differences between layers. The slab's free faces can set its gap. The melt's height is fixed by an assumed volume for each oxide, which the added thickness mostly repeats.", "note": "This is one small glass. Its step scatters from glass to glass by 0.6 to 1.2 V, depending on the layer, so only the mean of many is a prediction. A state's shares are as the DFT code divides it among the atoms, and another division would give other shares.", "zero_of_the_shifts": "The blank only adds HfO₂ to HfO₂, which should shift nothing, yet its vacuum step lies 0.26 ± 0.05 V from that of the stack with no layer, for an unknown cause. So the zero of these shifts is unsure by about that much, and those from the blank were mostly more negative than the measured ones.", "threshold_shift_of_all_cells_V": {"mean": 0.183, "standard_error": 0.08, "cells": 128, "mean_from_the_stack_with_no_layer": 0.448}, "r2SCAN": {"vacuum_step_hafnia_less_silica_eV": -2.92, "slab_gap_eV": 3.531, "highest_filled_state_shares": {"O": 0.96, "Si": 0.03, "Hf": 0.0, "Al": 0.01}, "lowest_empty_state_shares": {"O": 0.4, "Si": 0.0, "Hf": 0.6, "Al": 0.0}, "threshold_shift_V": 1.459, "largest_force_left_eV_per_angstrom": 0.083, "dopants": {"Al": {"effective_coordination_number": 4.04, "oxygen_bond_angstrom": 1.79, "share_of_its_oxygens_on_Si": 0.36, "share_of_its_oxygens_on_Hf": 0.6}}, "Si_O_Si_bridges": 42, "oxygens_on_one_Si": 12, "O_O_bonds": 0}, "structure_from_the_learned_potentials": {"cell_angstrom": [10.5, 10.5, 29.0], "elements": "O Si O O O O O O O O O O O Si Si Si O O Si Si O O O O Si Si O Si Si O Si O Si O O O O Si O Si Si O O O Si O O O O O Si O O O O O O O Si O Si O Si O O Si Si Si Si O O O Hf O O Hf Hf O O O O O O O O O O O O Hf O O O Hf O Hf O O O O O O Hf O Hf O O Hf Hf Hf O O Hf O O O Hf Hf O O O O Hf O Hf Hf O Hf O Hf O Hf O O Hf Hf O O O Hf O O O Hf O Al O O Al O Al O O Al Al O Al O O Al O Al O O", "tags": "01100111000100001100110111110001100100111000001010010110000111100011001111121122222111212221111211212221112211212222112211212122112221122211121211111111111111111111", "positions_angstrom": [[9.02, 7.674, 6.364], [8.548, 8.812, 12.635], [3.411, 7.736, 10.939], [6.569, 7.898, 8.974], [5.704, 0.952, 8.016], [4.431, 8.46, 13.35], [6.604, 5.628, 13.312], [2.601, 1.564, 10.221], [7.184, 9.766, 6.426], [5.627, 4.313, 5.798], [6.888, 3.154, 7.682], [9.692, 3.23, 12.79], [9.786, 10.264, 6.324], [10.114, 6.482, 6.702], [3.222, 9.884, 6.644], [6.782, 3.162, 6.054], [8.778, 10.394, 12.774], [3.215, 7.55, 15.85], [4.653, 4.762, 7.064], [9.652, 3.538, 6.338], [5.746, 5.928, 10.712], [0.812, 7.228, 10.798], [3.261, 10.345, 8.196], [5.901, 2.401, 10.043], [5.484, 5.321, 12.219], [2.076, 7.895, 10.026], [1.786, 9.488, 10.015], [0.59, 7.12, 12.396], [9.175, 4.836, 8.96], [6.327, 1.685, 5.564], [5.993, 0.391, 6.492], [6.816, 10.323, 10.138], [9.334, 8.462, 16.192], [0.166, 2.249, 6.197], [3.303, 5.57, 6.639], [0.149, 5.571, 12.678], [5.41, 5.811, 8.029], [2.508, 6.942, 7.056], [5.867, 1.184, 12.254], [4.899, 2.317, 12.913], [7.615, 8.989, 9.671], [2.224, 7.022, 8.649], [3.272, 8.268, 6.564], [9.987, 6.098, 8.294], [8.67, 9.215, 6.854], [1.891, 0.118, 6.023], [8.255, 8.404, 11.049], [4.352, 3.371, 7.9], [8.258, 1.833, 11.038], [10.084, 5.055, 5.892], [0.534, 0.724, 6.726], [9.828, 4.433, 10.378], [1.067, 7.062, 6.345], [0.724, 1.192, 12.059], [5.222, 3.726, 12.21], [8.748, 9.251, 8.476], [8.274, 3.358, 5.483], [9.363, 3.619, 7.922], [5.638, 2.512, 8.489], [3.297, 1.973, 12.716], [6.768, 1.273, 10.884], [4.065, 5.938, 12.727], [0.068, 4.232, 11.779], [4.597, 10.316, 5.924], [0.81, 0.624, 8.356], [6.348, 6.304, 9.229], [2.034, 2.047, 11.688], [3.496, 7.429, 12.536], [2.168, 0.381, 9.246], [7.698, 5.417, 9.224], [7.496, 8.175, 13.689], [1.54, 3.603, 11.569], [0.642, 7.493, 18.262], [1.731, 9.584, 17.62], [7.301, 0.802, 19.681], [2.01, 0.775, 23.085], [2.22, 10.206, 19.469], [0.353, 8.793, 19.851], [3.759, 7.173, 23.516], [3.759, 9.98, 23.457], [7.258, 9.982, 23.465], [7.261, 1.924, 23.515], [3.76, 4.731, 23.462], [8.811, 3.37, 18.096], [0.329, 6.164, 19.805], [2.9, 1.99, 16.429], [8.999, 4.778, 21.509], [8.812, 0.947, 17.701], [9.008, 7.499, 21.701], [9.008, 0.777, 23.087], [5.508, 10.026, 21.503], [3.802, 8.995, 19.872], [0.125, 7.462, 15.989], [6.71, 7.639, 17.864], [9.362, 8.702, 17.84], [2.01, 6.025, 23.089], [2.322, 6.282, 18.081], [1.982, 7.448, 13.143], [8.998, 10.026, 21.503], [5.964, 1.681, 17.663], [7.257, 4.733, 23.47], [5.508, 4.777, 21.508], [5.51, 0.776, 23.089], [0.401, 4.215, 15.38], [5.606, 4.879, 19.347], [5.026, 6.655, 18.475], [3.759, 1.921, 23.515], [0.26, 3.362, 21.989], [10.494, 2.28, 18.244], [1.886, 4.804, 19.415], [2.007, 4.773, 21.507], [7.116, 3.536, 19.812], [3.761, 8.611, 21.986], [2.01, 2.247, 21.697], [5.51, 7.498, 21.704], [2.007, 10.022, 21.502], [4.549, 8.779, 15.261], [9.074, 4.998, 19.359], [0.257, 9.981, 23.455], [0.26, 7.173, 23.515], [5.389, 4.328, 17.409], [7.413, 6.058, 19.06], [0.26, 8.61, 21.985], [0.551, 1.36, 16.391], [7.259, 3.367, 21.992], [8.976, 10.074, 19.371], [7.261, 7.175, 23.517], [3.76, 3.362, 21.989], [0.207, 3.573, 19.901], [5.416, 10.38, 19.212], [0.261, 1.922, 23.514], [9.008, 6.028, 23.092], [5.512, 2.249, 21.703], [7.242, 8.781, 19.595], [4.038, 6.033, 16.721], [5.51, 6.026, 23.093], [9.01, 2.25, 21.701], [0.258, 4.732, 23.46], [3.336, 10.245, 15.362], [4.773, 2.682, 16.368], [3.758, 4.079, 19.786], [2.009, 7.496, 21.699], [1.481, 3.603, 17.817], [7.259, 8.616, 21.989], [5.747, 6.901, 15.857], [2.114, 0.359, 16.38], [3.704, 0.934, 19.095], [5.229, 2.384, 14.516], [7.255, 6.642, 14.572], [5.593, 9.291, 17.463], [9.33, 0.947, 15.939], [3.34, 4.381, 15.822], [8.663, 5.358, 14.927], [9.313, 3.732, 14.457], [9.476, 1.365, 12.182], [8.701, 2.275, 15.102], [7.444, 2.173, 18.526], [7.993, 7.548, 16.169], [9.368, 9.821, 15.416], [10.071, 5.74, 15.92], [9.958, 8.058, 12.998], [1.872, 3.454, 16.1], [0.282, 0.809, 19.494], [9.893, 5.823, 17.657]]}, "structure_after_r2SCAN": {"cell_angstrom": [10.5, 10.5, 29.0], "elements": "O Si O O O O O O O O O O O Si Si Si O O Si Si O O O O Si Si O Si Si O Si O Si O O O O Si O Si Si O O O Si O O O O O Si O O O O O O O Si O Si O Si O O Si Si Si Si O O O Hf O O Hf Hf O O O O O O O O O O O O Hf O O O Hf O Hf O O O O O O Hf O Hf O O Hf Hf Hf O O Hf O O O Hf Hf O O O O Hf O Hf Hf O Hf O Hf O Hf O O Hf Hf O O O Hf O O O Hf O Al O O Al O Al O O Al Al O Al O O Al O Al O O", "tags": "01100111000100001100110111110001100100111000001010010110000111100011001111121122222111212221111211212221112211212222112211212122112221122211121211111111111111111111", "positions_angstrom": [[9.02, 7.674, 6.364], [8.557, 8.823, 12.584], [3.414, 7.701, 10.89], [6.569, 7.898, 8.974], [5.704, 0.952, 8.016], [4.479, 8.489, 13.221], [6.626, 5.595, 13.253], [2.623, 1.567, 10.21], [7.184, 9.766, 6.426], [5.627, 4.313, 5.798], [6.888, 3.154, 7.682], [9.723, 3.221, 12.716], [9.786, 10.264, 6.324], [10.114, 6.482, 6.702], [3.222, 9.884, 6.644], [6.782, 3.162, 6.054], [8.802, 10.404, 12.719], [3.366, 7.619, 15.732], [4.653, 4.762, 7.064], [9.652, 3.538, 6.338], [5.727, 5.943, 10.699], [0.8, 7.247, 10.775], [3.261, 10.345, 8.196], [5.908, 2.406, 10.04], [5.473, 5.319, 12.185], [2.072, 7.904, 10.003], [1.796, 9.498, 10.032], [0.604, 7.132, 12.366], [9.175, 4.836, 8.96], [6.327, 1.685, 5.564], [5.993, 0.391, 6.492], [6.819, 10.316, 10.121], [9.437, 8.45, 16.036], [0.166, 2.249, 6.197], [3.303, 5.57, 6.639], [0.198, 5.575, 12.655], [5.41, 5.811, 8.029], [2.508, 6.942, 7.056], [5.895, 1.179, 12.22], [4.92, 2.314, 12.853], [7.615, 8.986, 9.648], [2.224, 7.022, 8.649], [3.272, 8.268, 6.564], [9.987, 6.098, 8.294], [8.67, 9.215, 6.854], [1.891, 0.118, 6.023], [8.271, 8.398, 11.017], [4.352, 3.371, 7.9], [8.281, 1.83, 10.98], [10.084, 5.055, 5.892], [0.534, 0.724, 6.726], [9.862, 4.436, 10.362], [1.067, 7.062, 6.345], [0.756, 1.182, 12.05], [5.177, 3.732, 12.155], [8.748, 9.251, 8.476], [8.274, 3.358, 5.483], [9.363, 3.619, 7.922], [5.638, 2.512, 8.489], [3.319, 1.948, 12.715], [6.788, 1.27, 10.843], [4.075, 5.953, 12.741], [0.115, 4.24, 11.746], [4.597, 10.316, 5.924], [0.81, 0.624, 8.356], [6.348, 6.304, 9.229], [2.065, 2.039, 11.673], [3.51, 7.438, 12.482], [2.168, 0.381, 9.246], [7.698, 5.417, 9.224], [7.482, 8.198, 13.627], [1.585, 3.6, 11.564], [0.762, 7.492, 18.091], [1.843, 9.606, 17.422], [7.435, 0.832, 19.529], [2.126, 0.802, 22.89], [2.348, 10.22, 19.264], [0.482, 8.806, 19.669], [3.875, 7.201, 23.322], [3.875, 10.008, 23.262], [7.374, 10.01, 23.27], [7.377, 1.951, 23.321], [3.876, 4.758, 23.268], [8.919, 3.371, 17.912], [0.445, 6.171, 19.632], [2.952, 2.008, 16.237], [9.116, 4.805, 21.314], [8.901, 0.944, 17.537], [9.124, 7.526, 21.506], [9.125, 0.804, 22.892], [5.624, 10.053, 21.309], [3.919, 9.018, 19.678], [0.234, 7.46, 15.827], [6.82, 7.649, 17.72], [9.49, 8.71, 17.678], [2.126, 6.053, 22.895], [2.44, 6.292, 17.915], [1.998, 7.487, 13.101], [9.115, 10.054, 21.308], [6.058, 1.676, 17.541], [7.374, 4.761, 23.276], [5.625, 4.805, 21.313], [5.627, 0.803, 22.894], [0.456, 4.207, 15.238], [5.721, 4.9, 19.161], [5.133, 6.673, 18.324], [3.875, 1.949, 23.32], [0.376, 3.389, 21.794], [10.601, 2.288, 18.038], [1.998, 4.804, 19.217], [2.123, 4.8, 21.312], [7.234, 3.551, 19.628], [3.878, 8.638, 21.791], [2.126, 2.274, 21.503], [5.626, 7.526, 21.509], [2.123, 10.049, 21.307], [4.718, 8.825, 15.106], [9.188, 5.003, 19.169], [0.373, 10.008, 23.26], [0.376, 7.201, 23.32], [5.496, 4.341, 17.251], [7.53, 6.076, 18.904], [0.376, 8.638, 21.79], [0.623, 1.329, 16.195], [7.376, 3.394, 21.797], [9.102, 10.091, 19.185], [7.377, 7.202, 23.323], [3.876, 3.39, 21.794], [0.317, 3.575, 19.708], [5.55, 10.429, 19.02], [0.377, 1.949, 23.319], [9.124, 6.055, 22.898], [5.628, 2.276, 21.508], [7.355, 8.804, 19.438], [4.141, 6.066, 16.557], [5.627, 6.054, 22.898], [9.126, 2.278, 21.506], [0.374, 4.759, 23.265], [3.505, 10.284, 15.221], [4.83, 2.685, 16.259], [3.868, 4.085, 19.605], [2.126, 7.523, 21.505], [1.577, 3.618, 17.622], [7.375, 8.643, 21.794], [5.865, 6.904, 15.736], [2.204, 0.364, 16.164], [3.813, 0.968, 18.908], [5.319, 2.399, 14.439], [7.308, 6.632, 14.469], [5.746, 9.322, 17.297], [9.398, 0.929, 15.771], [3.43, 4.406, 15.683], [8.711, 5.348, 14.817], [9.336, 3.723, 14.362], [9.505, 1.367, 12.108], [8.722, 2.277, 15.015], [7.563, 2.177, 18.348], [8.114, 7.52, 16.05], [9.422, 9.806, 15.267], [10.148, 5.75, 15.75], [9.95, 8.042, 12.984], [1.962, 3.484, 15.904], [0.399, 0.826, 19.295], [10.01, 5.819, 17.488]]}, "run_times": ["melt and quench of 2 cells with the learned potential PET-MAD, 64 runs (164 atoms): 2,243 to 5,578 s each on 4 vCPUs (AMD EPYC, Intel Xeon).", "r²SCAN relaxation, 128 runs (164 atoms): 92 to 671 s each on 16 vCPUs (AMD EPYC, Intel Xeon).", "HSE06 single point, 4 runs (164 atoms): 344 to 856 s each on 16 vCPUs (AMD EPYC, Intel Xeon)."]}